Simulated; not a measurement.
{"formula": "Rb7EuFe6O2(PO4)8", "space_group": "P-1", "property": "band gap and magnetic moments under pressure", "method": {"name": "r²SCAN+U (U = 2.5 eV on Fe), from cells of slightly less and more volume with the shape and atoms relaxed, at 0 K", "program": "dft", "known_error": "In our tests of r²SCAN on nine mostly stiff crystals without moments, the gap's dE/d ln V was on average 1.0 eV from the measured one and its dE/dP 7 meV per GPa, though a soft crystal's error per GPa can be many times that, and those tests say nothing of a magnet's slopes."}, "notes": ["The remaining notes are on the crystal's structure and ground state.", "r²SCAN puts Eu's filled 4f levels too high, which narrows the gap of a compound of divalent Eu or closes it, and its volume can be 5% too small. It also binds trivalent Eu too weakly, by about 0.6 eV for each Eu atom beyond its usual error, in our test against measurement.", "Beside the open 4f shell of trivalent Ce, Eu or Yb, the gap in r²SCAN+U usually opens at the 4f levels, and was 4 to 8 times too narrow in our tests on five oxides.", "r²SCAN+U can choose the wrong magnetic order, or give one to a crystal that really has none."], "caution": "The crystal's structure or ground state is in some doubt; see the notes after the results.", "structure": {"cell": {"a": 9.324, "b": 9.93, "c": 10.029, "alpha": 92.02, "beta": 93.95, "gamma": 116.08}, "sites": [["Rb", "1a", 0, 0, 0], ["Rb", "2i", 0.126, 0.975, 0.3754], ["Rb", "2i", 0.1823, 0.4398, 0.9064], ["Rb", "2i", 0.4257, 0.791, 0.6587], ["Eu", "1g", 0, 0.5, 0.5], ["Fe", "2i", 0.3353, 0.0933, 0.7551], ["Fe", "2i", 0.3418, 0.4222, 0.2774], ["Fe", "2i", 0.3452, 0.8937, 0.0337], ["P", "2i", 0.0589, 0.7573, 0.783], ["P", "2i", 0.2902, 0.3307, 0.5704], ["P", "2i", 0.3045, 0.7338, 0.3075], ["P", "2i", 0.4107, 0.2321, 0.0387], ["O", "2i", 0.08, 0.6288, 0.712], ["O", "2i", 0.1166, 0.2704, 0.218], ["O", "2i", 0.1265, 0.7828, 0.9316], ["O", "2i", 0.1471, 0.9032, 0.7092], ["O", "2i", 0.165, 0.3914, 0.5547], ["O", "2i", 0.2075, 0.7141, 0.4287], ["O", "2i", 0.2155, 0.1751, 0.6283], ["O", "2i", 0.2424, 0.8053, 0.199], ["O", "2i", 0.2834, 0.5801, 0.2497], ["O", "2i", 0.3175, 0.2189, 0.9004], ["O", "2i", 0.3215, 0.086, 0.1085], ["O", "2i", 0.339, 0.3058, 0.4297], ["O", "2i", 0.4122, 0.3672, 0.1195], ["O", "2i", 0.413, 0.7332, 0.9724], ["O", "2i", 0.4335, 0.4407, 0.6632], ["O", "2i", 0.432, 0.0071, 0.8765], ["O", "2i", 0.4834, 0.8379, 0.3551]], "relaxed_in": "r²SCAN+U (U = 2.5 eV on Fe)", "starting_structure": "a calculated one from the Materials Project"}, "values": {"gap_slope_with_pressure_meV_per_GPa": 43.1, "gap_slope_with_log_volume_eV": -2.15, "least_direct_gap_slope_with_log_volume_eV": -1.58, "log_moment_slope_with_log_volume": 0.01, "hydrostatic_bulk_modulus_GPa": 50.0}, "ground_state": {"method": "r²SCAN+U", "program": "dft", "energy_above_hull_meV_per_atom": 0, "band_gap_eV": 0.49, "magnetic_order": "ferrimagnetic", "kind_of_order_is_decided_in_this_method": false}, "notes_on_the_results": {"notes": ["With 2% less and more volume (steps of 0.02 in ln V), and the shape and atoms relaxed, in the same magnetic order, the pressure changes by +1.05 and −0.95 GPa, which is a bulk modulus of 50.0 GPa. Each 1% of volume changes a by 0.31%, b by 0.41% and c by 0.33%, and the angles too.", "The r²SCAN+U gap changes by +41 meV when squeezed and by −45 meV when stretched, so dE/d ln V is −2.15 eV and dE/dP is 43.1 meV per GPa.", "The least direct gap changes by +31 meV when squeezed and by −33 meV when stretched, so its dE/d ln V is −1.58 eV and its dE/dP is 31.7 meV per GPa.", "The integral of the spin density's size, which is 0.63 μB per atom, changes by −0.02% when squeezed and by +0.03% when stretched, so d ln m/d ln V is 0.01. The net moment doesn't change.", "The remaining notes are on the crystal's structure and ground state.", "Its Eu has a moment of about 6 μB, which marks it as trivalent, or nearly so. The real trivalent ion has no moment in its ground state, since its orbital moment, which is left out here, cancels its spin. r²SCAN+U also puts its one empty majority-spin 4f level at or just above the Fermi level, which closes any real gap or makes it far too narrow.", "The magnetic order is undecided, since the lowest states are too close to rank with confidence."]}, "run_times": {"this_property": ["r²SCAN+U relaxation in a fixed cell, 11 runs (56 atoms, 48 k-points, spin-polarised): from 2.3 min (4 steps) to 9.1 min (7 steps) on 16 vCPUs, summing to 60 min.", "r²SCAN+U single point with band energies, 3 runs (56 atoms, 48 k-points, spin-polarised): from 2.5 min (bands at 66 k-points) to 4.5 min (bands at 73 k-points) on 16 vCPUs (Intel Xeon), summing to 11 min.", "Together these used 19 vCPU-hours."]}}